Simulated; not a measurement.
{"formula": "LaGe2", "space_group": "I4_1/amd", "property": "vacancy", "of": {"defect": "Ge vacancy", "charge": 0}, "method": {"name": "r²SCAN supercell, relaxed in a fixed cell", "program": "dft", "known_error": "In 25 pure metals the vacancy's energy was 0.3 eV from the measured one on average and up to 1.1 eV off; no alloy or metallic compound was checked, and of magnetic compounds only two oxides, whose O vacancies were 0.3 and 0.9 eV too high."}, "notes": ["It is in a supercell of 54 atoms that repeats every 12.0 Å.", "Its cell was run without spin, so no moment was looked for."], "caution": "Some of these results are doubtful; see the notes after them.", "structure": {"origin_choice": 2, "cell": {"a": 4.322, "c": 15.504}, "sites": [["La", "4a", 0, 0.75, 0.125], ["Ge", "8e", 0, 0.25, 0.2932]], "relaxed_in": "r²SCAN", "starting_structure": "a calculated one from the Materials Project"}, "values": {"formation_energy_with_its_atom_put_in_its_element_eV": 0.16, "the_same_with_no_atom_moved_eV": 0.36, "element_as": "Ge (space group Fd-3m)", "change_of_net_moment_muB": null}, "ground_state": {"method": "r²SCAN", "program": "dft", "energy_above_hull_meV_per_atom": 16, "magnetic_order": "none"}, "notes_on_the_results": {"notes": ["Relaxing moves the nearest atoms: 3 Ge by 0.19 Å inwards.", "A learned potential (PET-OMat) gave DFT its first guess, and found no other low minimum by pushing the atoms around this vacancy. DFT also started from the undistorted crystal, and that gave the form that counts. Also relaxed: the same site from its first guess, 0.19 eV higher (its largest move is Ge's 1.30 Å and its shortest new contact is Ge–Ge at 2.84 Å). That comparison is only on the relaxation's coarser k-points.", "The crystal lies above a mixture that has elemental Ge, so Ge's chemical potential in it may be above the element's, which would raise the energy by as much."]}, "run_times": {"this_property": ["The learned potential PET-OMat, relaxations of a supercell with a vacancy (53 atoms, 1 defect position): 28 s on 16 vCPUs (AMD EPYC).", "r²SCAN relaxation in a fixed cell, 3 runs (16 k-points): from 46 s (53 atoms, 5 steps) to 2.2 min (53 atoms, 7 steps) on 16 vCPUs, summing to 3.7 min.", "r²SCAN single point, 2 runs (6 atoms): 6 s (144 k-points) and 15 s (1,125 k-points) on 4 vCPUs (AMD EPYC).", "r²SCAN single point, 2 runs (53 atoms): 28 s (16 k-points) and 2.6 min (5×5×5 k-mesh) on 16 vCPUs (AMD EPYC).", "Together these used 2.0 vCPU-hours.", "Its runs, timed or not, include those on the perfect crystal, but not any shared ones behind its element's energy."]}}